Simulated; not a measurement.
{"what": "the C 1s and Si 2p XPS lines at a defect", "defect": "interstitial C", "place": "6.4 Å into the 4H-SiC from interface 1, 4H-SiC(11-20) under SiO₂", "stack": "SiO₂ on 4H-SiC(11-20)", "series": ["XPS lines: interstitial C in a stack of SiO₂ on 4H-SiC(11-20), by its depth at interface 1, 4H-SiC(11-20) under SiO₂"], "model": "The clean cell has 247 atoms and is 10.7 × 10.1 Å in the plane. It repeats 15 Å of 4H-SiC and 11 Å of amorphous SiO₂, with no vacuum. In the plane the 4H-SiC has r²SCAN's lattice constant (a = 3.078 Å). The film is one small, fully bonded network of about 2.2 g/cm³, which stands in for the glass. Interface 1 has seven Si–O, four C–Si and three C–O bonds to the film. Interface 2 has seven Si–O, five C–Si and two C–O bonds to the film. The cell is one of 48 networks that were annealed by switching bonds under a model of springs, with four H atoms on chosen sorts of site. The learned potential PET-MAD relaxed the lowest, and r²SCAN chose among eight for a low energy, a clean gap, a small field in the channel and a usual density. The cell was aged until 47 anneals and pushes with PET-MAD proposed nothing that r²SCAN put 0.01 eV lower. r²SCAN then relaxed its atoms and its period. A real interface has many local structures, and this is only one.", "method": "XPS binding energies by ΔSCF in VASP 6.6.1, with plane waves to 420 eV and PAW potentials, in the screened hybrid HSE06, the meta-GGA r²SCAN and the GGA PBEsol, each self-consistent. A binding energy is the total energy with one core electron taken from one atom, less the ground state's, with the atoms held. The valence electrons relax about the hole. The hole is spherical and has no spin, and the other core electrons are frozen, so there are no multiplets, spin–orbit splittings, satellites or widths. The structures were relaxed beforehand in our DFT code's HSE06. The runs have the one k-point (¼, ¼, ¼). The electron leaves the cell, and the hole's periodic images are removed by this study's own solution of Komsa and Pasquarello's model, with the layers' calculated optical permittivities. That leaves a lone hole at its nearest interface, with the thick layer on each side going on for ever, and with any layer of under 8.5 Å between them as it is. No layer has free carriers. The defect has the lowest form that a search found near its site, from starts that were built by rule or proposed by learned potentials. It's named as it was built, and its bonds show what it became. Only a few of the added and near atoms have a hole. Most near ones were picked for a bond to an added atom or for the largest change of their potential in our DFT code, so they aren't typical. Each charge has the spin that a search for lower electronic states found in our DFT code, and keeps it with the hole. Of the charges that stayed at the defect, those given are up to three that HSE06 has lowest as the Fermi level crosses the gap of 4H-SiC, with the one at its top, and the neutral one of a bare O vacancy. None under −4 was tried, and those over +4 only for some impurities and added protons. The defect's own images are removed by that model too, with static permittivities, and its cell is lined up with the clean stack at the far atoms. The PAW files are C, H, O and Si_GW. VASP's warning from BRMIX comes once, as a charged cell's run starts from neutral atoms' densities, and is harmless there. Where mixing didn't settle, a run went on by direct minimisation, and any error from FEXCP is that first try's.", "known_errors": "Against measurements, this study's HSE06 values (r²SCAN's at metals) were off on average by 0.32 eV (28.4%) in 55 shifts of atoms at interfaces or defects (with the right sign in 50 of the 51 of 0.3 eV or more), 0.33 eV (12.1%) in 16 shifts between layers (with the right sign in 16 of the 16 of 0.3 eV or more) and 0.42 eV (42% of a typical shift of 1 eV) in 38 lines counted from another element's or from a metal's Fermi level. Our marks are 25% with nine right signs in ten for each of the first two groups, and 0.5 eV for the third. By those, the first misses. Without GeO₂'s values, whose miss led us to change Ge's PAW file, the first group was 0.29 eV (26.6%) off, and the first misses. 49 more measured values have no calculated one. A measured peak's assignment to a bonding is itself often inferred, and some were measured on another shell, as Ga's and Ge's 3d. Of the shifts in the first two groups, Si's 36 were 0.20 eV (10.8%) off. As a test of the frozen core, HSE06's shifts between gas molecules were set against all-electron ΔSCF in PySCF: C 1s was, on average over 6 shifts, 0.09 eV (2%) off, mostly too large; Si 2p was, on average over 5 shifts, 0.26 eV (12%) too large. In r²SCAN, a cell of twice the area moved six shifts in three clean stacks by up to 0.04 eV (4% of a shift of 1 eV), and a 4 × 4 mesh of k-points by up to 0.01. A shift between two layers includes this model's interface dipole. Its error can only be judged from the band offsets, which have the functional's own error too. Over this study's defects the size checks average 0.02, 0.03 and 0.07 eV at charges 0, ±1 and ±2 (about 9, 3 and 6% of the initial-state changes), though far-reaching forms have none. At ±3 and ±4, where few have one, the correction for the defect's images averages 0.4 eV (25%). No higher charge has one, so those are the least sure. ", "notes": ["In HSE06 the hole on C90 in charge +1 moves the unpaired electrons among the defect's atoms, which is counted in its screening, though sudden photoemission need not do that.", "An unpaired electron splits the lines of the atoms that it lies on, and the values are of the mean.", "No value is given where it wasn't run, as r²SCAN's hole had drawn electrons into an empty level. That is so in HSE06 for C248 in charge +2, C90 in charge +2, C248 in charge +1 and C90 in charge 0.", "No value is given where the hole pulls an empty level under the filled ones, and draws electrons into it, which sudden photoemission need not do. That is so in r²SCAN and PBEsol for C248 in charge +2, C90 in charge +2, C248 in charge +1 and C90 in charge 0, and in PBEsol for C90 in charge +1 and C248 in charge 0."], "conventions": "A shift is positive where the binding energy is higher, and counts from a layer's mean line in the clean stack: C 1s and Si 2p from that of the 4H-SiC. A mean line is that of the layer's regular inner atoms, with their mean initial state and the mean screening of up to three of them. A shift's initial-state part is that of the core's Kohn–Sham level in the ground state, and its final-state part is the rest, which comes from how the hole is screened. Each binding energy is calculated as a difference from the same line in a gas, and put on an absolute scale by the measured C 1s at 290.91 eV in CH₄ (as given in Huang, J. Chem. Theory Comput., 20, 7990, 2024) and Si 2p at 107.3 eV in SiH₄ (as given in Ozaki, arXiv:1607.05544, 2016). A shift uses no measured value. The valence edge of 4H-SiC is its bulk's, at the layer's middle in the clean stack, in each functional's own bands, and a crystal's includes spin–orbit coupling. Its distance from this cell's last filled level is our DFT code's, with r²SCAN's for PBEsol. A measurement from the Fermi level is higher by that level's height over the edge. An IAO charge is an atom's charge in our DFT code's intrinsic atomic orbitals, in HSE06, without the hole. Atoms keep their numbers in the clean stack. A depth counts from the plane that divides two layers, which an interface's own atoms can lie on either side of. Both interfaces are 4H-SiC(11-20) under SiO₂. Added atoms follow the last. A change is an atom's binding energy with the defect, less its own in the clean stack. Places in Å count from the defect's centre, with z across the layers. A size check is what a cell of twice the area, relaxed again, would add to a line's initial-state part, going by the potential at that atom in our DFT code's HSE06. The values don't include it.", "mean_lines_of_the_clean_stack": [{"line": "Si 2p", "layer": "4H-SiC", "inner_atoms": 48, "of_which_a_hole_counts_in_the_mean": 1, "shift_eV": "the zero", "Si 2p binding energy from the valence edge of 4H-SiC, eV": {"HSE06": 99.23, "r²SCAN": 99.61, "PBEsol": 99.81}, "standard_deviation_of_their_initial_state_shifts_in_PBEsol_eV": 0.04, "slope_of_the_layer's_initial_state_shifts_along_z_in_PBEsol_eV_per_nm": -0.04, "part of the line that is screening by the other layers, in the continuum model, eV": 0.04}, {"line": "C 1s", "layer": "4H-SiC", "inner_atoms": 48, "of_which_a_hole_counts_in_the_mean": 1, "shift_eV": "the zero", "C 1s binding energy from the valence edge of 4H-SiC, eV": {"HSE06": 281.5, "r²SCAN": 281.83, "PBEsol": 282.27}, "standard_deviation_of_their_initial_state_shifts_in_PBEsol_eV": 0.05, "slope_of_the_layer's_initial_state_shifts_along_z_in_PBEsol_eV_per_nm": -0.04, "part of the line that is screening by the other layers, in the continuum model, eV": 0.04}, {"line": "Si 2p", "layer": "amorphous SiO₂", "inner_atoms": 14, "of_which_a_hole_counts_in_the_mean": 3, "shift_eV": {"HSE06": 2.46, "r²SCAN": 2.53, "PBEsol": 2.36}, "Si 2p binding energy from the valence edge of 4H-SiC, eV": {"HSE06": 101.69, "r²SCAN": 102.14, "PBEsol": 102.17}, "standard_deviation_of_their_initial_state_shifts_in_PBEsol_eV": 0.17, "slope_of_the_layer's_initial_state_shifts_along_z_in_PBEsol_eV_per_nm": -0.17, "part of the line that is screening by the other layers, in the continuum model, eV": -0.17}], "the_same_atoms_in_the_clean_stack": [{"atom": "C90", "place": "6.9 Å into the 4H-SiC from interface 1", "bonds_angstrom": {"Si71": 1.884, "Si91": 1.885, "Si103": 1.888, "Si89": 1.889}, "iao_charge": -1.05, "C 1s shift, eV": {"HSE06": 0.03, "r²SCAN": 0.03, "PBEsol": 0.03}, "parts_of_PBEsol's_shift_eV": {"initial_state": 0.03, "final_state": 0.0}}, {"atom": "Si103", "place": "5.3 Å into the 4H-SiC from interface 1", "bonds_angstrom": {"C102": 1.883, "C122": 1.885, "C90": 1.888, "C104": 1.892}, "iao_charge": 1.05, "Si 2p shift, eV": {"HSE06": 0.02, "r²SCAN": 0.02, "PBEsol": 0.02}, "parts_of_PBEsol's_shift_eV": {"initial_state": 0.01, "final_state": 0.01}}], "with_the_defect": [{"charge": "+2", "net_spin_moment_mu_B": 0, "Fermi levels at which our DFT code's HSE06 has it lowest of the charges that stayed at the defect, in eV over the valence edge of 4H-SiC where that layer comes nearest, in a gap of 3.13 eV": [0.0, 0.89], "place": "7.3 Å into the 4H-SiC from interface 1", "new_bonds_angstrom": {"Si71–C248": 1.89, "C90–C248": 1.26, "Si91–C248": 1.89}, "broken_bonds_angstrom": {"Si71–C90": 2.64, "C90–Si91": 2.62}, "atoms_with_a_hole": [{"atom": "C248", "which": "added", "place": "7.3 Å into the 4H-SiC from interface 1", "bonds_angstrom": {"C90": 1.257, "Si71": 1.888, "Si91": 1.891}, "bond_angles_degrees": [111, 113, 136], "iao_charge": -0.3, "size_check_eV": -0.01}, {"atom": "C90", "which": "bonded to the added C", "place": "6.4 Å into the 4H-SiC from interface 1", "bonds_angstrom": {"C248": 1.257, "Si103": 1.888, "Si89": 1.916}, "bond_angles_degrees": [109, 114, 137], "iao_charge": -0.28, "size_check_eV": 0.0}, {"atom": "Si103", "which": "2.7 Å from the defect's centre", "place": "5.0 Å into the 4H-SiC from interface 1", "bonds_angstrom": {"C102": 1.835, "C122": 1.837, "C104": 1.863, "C90": 1.888}, "iao_charge": 1.1, "Si 2p shift, eV": {"HSE06": 1.33, "r²SCAN": 1.22, "PBEsol": 1.08}, "parts_of_PBEsol's_shift_eV": {"initial_state": 1.2, "final_state": -0.12}, "change_eV": {"HSE06": 1.3, "r²SCAN": 1.2, "PBEsol": 1.06}, "parts_of_PBEsol's_change_eV": {"initial_state": 1.18, "final_state": -0.12}, "size_check_eV": 0.01}], "near_atoms_angstrom": {"C248": [0.0, 0.0, 0.0], "C90": [-0.51, -0.69, 0.92], "Si71": [-1.23, 0.43, -1.37], "Si91": [1.8, 0.42, 0.4], "Si89": [-0.28, -2.54, 0.51], "Si103": [-1.31, 0.34, 2.29], "C78": [2.48, -0.32, -1.14], "C58": [-0.23, -0.32, -2.72], "C72": [-1.16, 2.26, -1.12], "C92": [1.55, 2.25, 0.47], "Si85": [-0.26, 2.81, 0.45], "C68": [0.64, -2.83, -1.07], "C70": [-2.9, -0.32, -1.08], "Si59": [1.55, 0.33, -2.69], "C110": [2.39, -0.32, 1.99], "C104": [-1.16, 2.17, 2.0], "Si57": [-0.24, -2.22, -2.64]}, "PBEsol's initial-state changes of the near atoms' lines, with no hole, eV": {"C90 1s": 2.61, "Si71 2p": 1.18, "Si91 2p": 1.21, "Si89 2p": 1.24, "Si103 2p": 1.18, "C78 1s": 0.88, "C58 1s": 0.88, "C72 1s": 0.94, "C92 1s": 0.95, "Si85 2p": 1.04, "C68 1s": 0.97, "C70 1s": 0.97, "Si59 2p": 0.74, "C110 1s": 1.02, "C104 1s": 1.01, "Si57 2p": 0.74}}, {"charge": "+1", "net_spin_moment_mu_B": 1, "hirshfeld_spins_in_dft's_HSE06": {"C90": 0.25, "C248": 0.31}, "Fermi levels at which our DFT code's HSE06 has it lowest of the charges that stayed at the defect, in eV over the valence edge of 4H-SiC where that layer comes nearest, in a gap of 3.13 eV": [0.9, 1.6], "place": "7.3 Å into the 4H-SiC from interface 1", "new_bonds_angstrom": {"Si71–C248": 1.83, "C90–C248": 1.31, "Si91–C248": 1.83}, "broken_bonds_angstrom": {"Si71–C90": 2.62, "C90–Si91": 2.6}, "atoms_with_a_hole": [{"atom": "C248", "which": "added", "place": "7.3 Å into the 4H-SiC from interface 1", "bonds_angstrom": {"C90": 1.308, "Si91": 1.827, "Si71": 1.828}, "bond_angles_degrees": [111, 112, 137], "iao_charge": -0.49, "size_check_eV": 0.02}, {"atom": "C90", "which": "bonded to the added C", "place": "6.4 Å into the 4H-SiC from interface 1", "bonds_angstrom": {"C248": 1.308, "Si103": 1.832, "Si89": 1.839}, "bond_angles_degrees": [111, 112, 137], "iao_charge": -0.42, "C 1s shift, eV": {"HSE06": 1.03, "r²SCAN": 0.84}, "change_eV": {"HSE06": 1.0, "r²SCAN": 0.82}, "size_check_eV": 0.0}, {"atom": "Si103", "which": "2.6 Å from the defect's centre", "place": "5.1 Å into the 4H-SiC from interface 1", "bonds_angstrom": {"C102": 1.832, "C90": 1.832, "C122": 1.861, "C104": 1.881}, "iao_charge": 1.09, "Si 2p shift, eV": {"HSE06": 0.48, "r²SCAN": 0.42, "PBEsol": 0.37}, "parts_of_PBEsol's_shift_eV": {"initial_state": 0.45, "final_state": -0.08}, "change_eV": {"HSE06": 0.45, "r²SCAN": 0.4, "PBEsol": 0.35}, "parts_of_PBEsol's_change_eV": {"initial_state": 0.43, "final_state": -0.08}, "size_check_eV": 0.02}], "near_atoms_angstrom": {"C248": [0.0, 0.0, 0.0], "C90": [-0.53, -0.75, 0.93], "Si91": [1.76, 0.34, 0.35], "Si71": [-1.2, 0.43, -1.31], "Si89": [-0.25, -2.53, 0.56], "Si103": [-1.35, 0.25, 2.23], "C92": [1.55, 2.19, 0.46], "C58": [-0.24, -0.34, -2.7], "Si85": [-0.27, 2.74, 0.44], "C78": [2.51, -0.36, -1.17], "C72": [-1.18, 2.27, -1.15], "C70": [-2.89, -0.34, -1.06], "Si59": [1.55, 0.29, -2.68], "C110": [2.37, -0.38, 1.97], "C68": [0.64, -2.86, -1.04], "C104": [-1.18, 2.11, 1.98], "Si57": [-0.24, -2.24, -2.61]}, "PBEsol's initial-state changes of the near atoms' lines, with no hole, eV": {"C90 1s": 1.23, "Si91 2p": 0.47, "Si71 2p": 0.48, "Si89 2p": 0.47, "Si103 2p": 0.43, "C92 1s": 0.52, "C58 1s": 0.47, "Si85 2p": 0.61, "C78 1s": 0.31, "C72 1s": 0.31, "C70 1s": 0.59, "Si59 2p": 0.38, "C110 1s": 0.62, "C68 1s": 0.6, "C104 1s": 0.61, "Si57 2p": 0.43}}, {"charge": "0", "net_spin_moment_mu_B": 2, "hirshfeld_spins_in_dft's_HSE06": {"Si71": 0.1, "Si89": 0.1, "C90": 0.53, "Si91": 0.1, "Si103": 0.1, "C248": 0.56}, "Fermi levels at which our DFT code's HSE06 has it lowest of the charges that stayed at the defect, in eV over the valence edge of 4H-SiC where that layer comes nearest, in a gap of 3.13 eV": [1.61, 2.4], "place": "6.4 Å into the 4H-SiC from interface 1", "new_bonds_angstrom": {"Si89–C248": 1.79, "C90–C248": 1.37, "Si103–C248": 1.78}, "broken_bonds_angstrom": {"Si89–C90": 2.63, "C90–Si103": 2.6}, "atoms_with_a_hole": [{"atom": "C248", "which": "added", "place": "6.4 Å into the 4H-SiC from interface 1", "bonds_angstrom": {"C90": 1.369, "Si103": 1.782, "Si89": 1.786}, "bond_angles_degrees": [110, 112, 138], "iao_charge": -0.64, "C 1s shift, eV": {"HSE06": -0.35, "r²SCAN": -0.37}, "size_check_eV": 0.0}, {"atom": "C90", "which": "bonded to the added C", "place": "7.3 Å into the 4H-SiC from interface 1", "bonds_angstrom": {"C248": 1.369, "Si71": 1.779, "Si91": 1.782}, "bond_angles_degrees": [110, 112, 139], "iao_charge": -0.64, "size_check_eV": 0.0}, {"atom": "Si103", "which": "bonded to the added C", "place": "5.1 Å into the 4H-SiC from interface 1", "bonds_angstrom": {"C248": 1.782, "C102": 1.856, "C122": 1.862, "C104": 1.898}, "iao_charge": 1.09, "Si 2p shift, eV": {"HSE06": -0.34, "r²SCAN": -0.35, "PBEsol": -0.33}, "parts_of_PBEsol's_shift_eV": {"initial_state": -0.29, "final_state": -0.04}, "change_eV": {"HSE06": -0.36, "r²SCAN": -0.37, "PBEsol": -0.35}, "parts_of_PBEsol's_change_eV": {"initial_state": -0.3, "final_state": -0.05}, "size_check_eV": 0.02}], "near_atoms_angstrom": {"C248": [0.0, 0.0, 0.0], "C90": [0.54, 0.81, -0.96], "Si103": [-0.76, 0.97, 1.29], "Si89": [0.22, -1.73, -0.39], "Si91": [2.25, 1.14, -0.59], "Si71": [-0.63, 1.15, -2.26], "C82": [-1.57, -2.22, -0.45], "C100": [1.19, -2.23, 1.11], "C122": [0.24, 0.35, 2.73], "C102": [-2.51, 0.37, 1.14], "Si121": [0.28, -1.55, 2.61], "Si101": [-2.42, -1.53, 1.09], "C104": [-0.63, 2.85, 1.04], "C110": [2.9, 0.39, 1.02], "C68": [1.15, -2.1, -1.99], "C70": [-2.35, 0.4, -2.02], "Si123": [2.0, 1.02, 2.59]}, "PBEsol's initial-state changes of the near atoms' lines, with no hole, eV": {"C90 1s": -0.3, "Si103 2p": -0.3, "Si89 2p": -0.24, "Si91 2p": -0.25, "Si71 2p": -0.28, "C82 1s": -0.08, "C100 1s": -0.09, "C122 1s": -0.06, "C102 1s": -0.08, "Si121 2p": 0.04, "Si101 2p": 0.05, "C104 1s": 0.2, "C110 1s": 0.24, "C68 1s": 0.25, "C70 1s": 0.23, "Si123 2p": 0.09}}, {"charge": "−2", "net_spin_moment_mu_B": 0, "Fermi levels at which our DFT code's HSE06 has it lowest of the charges that stayed at the defect, in eV over the valence edge of 4H-SiC where that layer comes nearest, in a gap of 3.13 eV": [2.78, 3.13], "place": "6.5 Å into the 4H-SiC from interface 1", "new_bonds_angstrom": {"Si71–C248": 2.06, "Si85–C248": 1.91, "C90–C248": 1.47, "Si103–C248": 1.7}, "broken_bonds_angstrom": {"C90–Si103": 2.87}, "atoms_with_a_hole": [{"atom": "C248", "which": "added", "place": "6.5 Å into the 4H-SiC from interface 1", "bonds_angstrom": {"C90": 1.466, "Si103": 1.699, "Si85": 1.914, "Si71": 2.064}, "iao_charge": -0.98, "C 1s shift, eV": {"HSE06": -2.76, "r²SCAN": -2.65, "PBEsol": -2.38}, "parts_of_PBEsol's_shift_eV": {"initial_state": -2.07, "final_state": -0.31}, "size_check_eV": -0.01}, {"atom": "C90", "which": "bonded to the added C", "place": "7.3 Å into the 4H-SiC from interface 1", "bonds_angstrom": {"C248": 1.466, "Si89": 1.79, "Si91": 1.812, "Si71": 1.82}, "iao_charge": -0.89, "C 1s shift, eV": {"HSE06": -1.82, "r²SCAN": -1.74, "PBEsol": -1.55}, "parts_of_PBEsol's_shift_eV": {"initial_state": -1.55, "final_state": 0.0}, "change_eV": {"HSE06": -1.85, "r²SCAN": -1.77, "PBEsol": -1.58}, "parts_of_PBEsol's_change_eV": {"initial_state": -1.58, "final_state": 0.0}, "size_check_eV": 0.01}, {"atom": "Si103", "which": "bonded to the added C", "place": "5.0 Å into the 4H-SiC from interface 1", "bonds_angstrom": {"C248": 1.699, "C102": 1.867, "C122": 1.88, "C104": 1.886}, "iao_charge": 1.03, "Si 2p shift, eV": {"HSE06": -2.09, "r²SCAN": -2.05, "PBEsol": -1.88}, "parts_of_PBEsol's_shift_eV": {"initial_state": -1.83, "final_state": -0.05}, "change_eV": {"HSE06": -2.11, "r²SCAN": -2.07, "PBEsol": -1.9}, "parts_of_PBEsol's_change_eV": {"initial_state": -1.85, "final_state": -0.05}, "size_check_eV": 0.01}], "near_atoms_angstrom": {"C248": [0.0, 0.0, 0.0], "C90": [0.55, -1.09, -0.81], "Si103": [-0.83, -0.05, 1.48], "Si85": [0.22, 1.88, -0.3], "Si71": [-0.56, -0.24, -1.97], "Si91": [2.12, -0.25, -0.46], "C104": [-0.77, 1.83, 1.37], "C72": [-0.6, 1.67, -2.02], "C92": [2.13, 1.66, -0.41], "Si89": [0.33, -2.83, -0.45], "C102": [-2.51, -0.83, 1.29], "C122": [0.2, -0.84, 2.84], "C70": [-2.36, -0.85, -1.89], "C110": [2.9, -0.84, 1.16], "Si83": [-3.23, -0.19, -0.33], "Si123": [1.95, -0.18, 2.68], "Si97": [-2.47, 2.38, 1.26]}, "PBEsol's initial-state changes of the near atoms' lines, with no hole, eV": {"C90 1s": -1.58, "Si103 2p": -1.85, "Si85 2p": -0.99, "Si71 2p": -0.95, "Si91 2p": -0.94, "C104 1s": -1.37, "C72 1s": -1.11, "C92 1s": -1.04, "Si89 2p": -1.07, "C102 1s": -0.86, "C122 1s": -0.81, "C70 1s": -0.61, "C110 1s": -0.58, "Si83 2p": -0.56, "Si123 2p": -0.55, "Si97 2p": -0.9}}], "agreement_of_the_functionals_on_the_changes": {"margin": 0.1, "all methods": {"on_each_atom's_sign": {"agree": 6, "disagree": 0}, "on_each_pair's_order": {"agree": 15, "disagree": 0}}, "r²SCAN against HSE06": {"on_each_atom's_sign": {"agree": 6, "disagree": 0}, "on_each_pair's_order": {"agree": 15, "disagree": 0}, "mean_difference": -0.0367, "mean_absolute_difference_as_percent_of_the_mean_size": 6.5, "mean_absolute_difference_in_changes_between_atoms_as_percent_of_their_mean_size": 6.7}, "PBEsol against HSE06": {"on_each_atom's_sign": {"agree": 5, "disagree": 0}, "on_each_pair's_order": {"agree": 10, "disagree": 0}, "mean_difference": 0.03, "mean_absolute_difference_as_percent_of_the_mean_size": 13.7, "mean_absolute_difference_in_changes_between_atoms_as_percent_of_their_mean_size": 14.6}}, "median minutes for one hole on 32 CPUs, with each functional starting from the last one's orbitals": {"PBEsol": 3.0, "r²SCAN": 3.6, "HSE06": 14.5}, "run_times": ["single points of the ground state in VASP, in PBEsol, then r²SCAN, then HSE06, 5 runs (247 to 248 atoms): 1,082 to 2,574 s each on 32 vCPUs (AMD EPYC, Intel Xeon).", "single points with a core hole in VASP, in PBEsol, then r²SCAN, then HSE06, 15 runs (247 to 248 atoms): 865 to 4,428 s each on 32 vCPUs (AMD EPYC).", "single points with a core hole in VASP, in PBEsol, then r²SCAN, 6 runs (248 atoms): 392 to 1,586 s each on 32 vCPUs (AMD EPYC, Intel Xeon)."]}